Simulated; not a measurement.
{"formula": "UPt5", "space_group": "F-43m", "property": "relaxed structure and formation energy", "method": {"name": "r²SCAN", "program": "dft", "known_error": "On compounds of Pa to Cm in our tests, with or without rVV10, it missed over 50 measured formation enthalpies by 0.07 to 0.08 eV per atom and 147 volumes by 2.2% on average."}, "notes": ["A learned potential took the relaxation's first steps, and DFT finished it. No distortion of lower symmetry was looked for, except any that an order of spins or orbitals brings, so the crystal may be unstable against one.", "The values with spin–orbit coupling rest on a further run, with no atom moved and the spins started along c. All the others leave it out. With Pa to Cm we haven't tested the coupling's effect on the formation energy, which can differ much between functionals.", "The hull is built from a list of measured and predicted phases of these elements, in the same method. Most of those were relaxed by a learned potential and then loosely by DFT, which in a few left the potential's cell as it was.", "In our tests the cohesive energies of 22 transition metals missed by 0.4 eV per atom on average, and a compound carries its elements' errors in proportion.", "In our tests the cohesive energies of Th to Cm missed by up to 1 eV per atom.", "The states at the Fermi level are averaged over about 0.1 eV.", "A label such as Pt1 counts that element's sites, in the structure's order.", "The formation energy is relative to α-U and fcc Pt.", "A partly filled 5f shell has several states in r²SCAN, and a calculation can end in one that is up to 0.1 eV per atom above the lowest, with another gap and another ranking of the magnetic orders. In our tests, r²SCAN's volumes for metals with moments on uranium ran from 4% too small to 7% too large.", "The moments on uranium are the spins alone, without the orbital moment, which opposes the spin and is usually as large or larger. The real moments on uranium, and their order, may be quite different, and in many such metals they vanish.", "Uranium has no stable isotope, so this crystal is radioactive.", "DFT can miss strong correlation in the 5f bands of uranium, so the real states at the Fermi level may be quite different.", "r²SCAN can give a metal moments that are too large, or that the real one lacks, and can choose the wrong order."], "caution": "Some of these results are doubtful; see the notes after them.", "structure": {"cell": {"a": 7.476}, "sites": [["U", "4a", 0, 0, 0], ["Pt", "4c", 0.25, 0.25, 0.25], ["Pt", "16e", 0.6245, 0.6245, 0.6245]], "relaxed_in": "r²SCAN", "before_relaxation": {"source": "a calculated one from the Materials Project", "space_group": "F-43m", "cell": {"a": 7.463}, "sites": [["U", "4a", 0, 0, 0], ["Pt", "4c", 0.25, 0.25, 0.25], ["Pt", "16e", 0.6246, 0.6246, 0.6246]]}}, "values": {"formation_energy_eV_per_atom": -0.628, "energy_above_hull_meV_per_atom": 0, "cohesive_energy_eV_per_atom": 6.27, "band_gap_eV": 0.0, "states_at_fermi_level_per_eV_per_atom": 0.63, "unenhanced_sommerfeld_coefficient_mJ_per_K2_per_mol_of_atoms": 1.49, "density_g_per_cm3": 19.29, "volume_Å3_per_atom": 17.41, "magnetic_order": "antiferromagnetic", "kind_of_order_is_decided_in_this_method": false, "net_moment_μB_per_formula_unit": 0.0, "formation_energy_with_spin_orbit_eV_per_atom": -0.621, "band_gap_with_spin_orbit_eV": 0.0, "states_at_fermi_level_with_spin_orbit_per_eV_per_atom": 0.76, "dimensions_of_bonding": 3, "is_polar": false, "nearest_neighbours_Å": {"Pt–Pt": 2.63, "U–Pt": 3.1}, "neighbours": {"U": "16 Pt (12 at 3.10 and 4 at 3.24 Å)", "Pt1": "12 Pt at 3.10 Å and 4 U at 3.24 Å", "Pt2": "9 Pt (3 at 2.63, 3 at 2.65 and 3 at 3.10 Å) and 3 U at 3.10 Å [icosahedron]"}, "lowest_mixture_of_other_formulas": [{"formula": "UPt4", "space_group": "Imma", "share_of_atoms": 0.625, "formation_energy_eV_per_atom": -0.722, "structure_is_from": "Alexandria"}, {"formula": "UPt8", "space_group": "I4/mmm", "share_of_atoms": 0.375, "formation_energy_eV_per_atom": -0.437, "structure_is_from": "OQMD"}], "energy_above_that_mixture_meV_per_atom": -14}, "measured": ["Measured: Sommerfeld coefficient 15.3 mJ/(K²·mol of atoms).", "Measured: Sommerfeld coefficient 14.2 mJ/(K²·mol of atoms).", "Measured: band gap 0 eV (AuBe5 type, C15b, a metal, no gap)."], "notes_on_the_results": {"notes": ["Another structure of this formula, one built by analogy with a form of CePt₅, in space group P6/mmm, lies 21 meV per atom above the crystal.", "The relaxed crystal is itself among the listed phases, one from the Materials Project, and the Materials Project or the COD lists a sample in its space group.", "The magnetic order is undecided, since the states that were compared may fill their orbitals differently."]}, "run_times": {"relaxation_and_ground_state": ["r²SCAN single point, 8 runs: from 10 s (6 atoms, 432 k-points, light settings) to 4.0 min (12 atoms, 256 k-points, spin-polarised, light settings) on 4 vCPUs (AMD EPYC), summing to 11 min.", "r²SCAN single point, 8 runs (spin-polarised): from 74 s (12 atoms, 512 k-points) to 10 min (24 atoms, 245 k-points) on 16 vCPUs (AMD EPYC), summing to 40 min.", "r²SCAN single point (24 atoms, 256 k-points, spin-polarised): 20 min on 32 vCPUs (AMD EPYC).", "r²SCAN relaxation (6 atoms, 7×7×7 k-mesh, spin-polarised, 5 steps): 74 s on 4 vCPUs (AMD EPYC).", "r²SCAN relaxation, 6 runs (spin-polarised): from 61 s (12 atoms, 196 k-points, 4 steps) to 52 min (24 atoms, 5×5×5 k-mesh, 6 steps) on 16 vCPUs, summing to 91 min.", "r²SCAN relaxation (24 atoms, 256 k-points, spin-polarised, 2 steps): 34 min on 32 vCPUs (AMD EPYC).", "r²SCAN relaxation, with its SCF unconverged, 2 runs (24 atoms, spin-polarised): 8.5 min (5×5×5 k-mesh) and 33 min (256 k-points, 3 steps) on 16 vCPUs (AMD EPYC).", "r²SCAN single point, with its SCF unconverged (24 atoms, 256 k-points, spin-polarised): 14 min on 16 vCPUs (AMD EPYC).", "r²SCAN single point with band energies, 2 runs (24 atoms, 256 k-points, bands at 70 k-points, spin-polarised): 6.6 to 8.1 min each on 16 vCPUs (AMD EPYC).", "r²SCAN single point with density of states (24 atoms, 75 k-points, 600-point k-mesh for the density of states, spin-polarised): 2.5 min on 16 vCPUs (AMD EPYC).", "r²SCAN+SOC single point with density of states (24 atoms, 75 k-points, 600-point k-mesh for the density of states): 30 min on 16 vCPUs (AMD EPYC).", "Together these used 92 vCPU-hours."]}}